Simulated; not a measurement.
{"formula": "Ca3Rh8B6", "space_group": "Fmmm", "property": "dilute substitutional solute", "of": {"solute": "O", "on_the_site_of": "B"}, "method": {"name": "r²SCAN supercell, relaxed in a fixed cell and corrected for its strain", "program": "dft", "known_error": "In pure non-magnetic metals, plain r²SCAN missed 22 measured heats of solution by 0.13 eV on average and up to 0.5, 32 changes of volume by 0.6 Å³ and up to 3.8, with transition metals' the worst, and 18 bindings with a vacancy by 0.07 eV and up to 0.2, and all three heats at saturation were 0.3 to 0.7 eV too high; no compound was checked."}, "notes": ["One atom of O took the place of one of B in a supercell of 51 atoms that repeats every 9.6 Å, and the atoms were relaxed in the fixed cell. Each of two unlike sites was calculated.", "An element's sites are numbered in the order in which the structure lists them."], "structure": {"cell": {"a": 5.499, "b": 9.725, "c": 17.01}, "sites": [["Ca", "4a", 0, 0, 0], ["Ca", "8i", 0, 0, 0.1821], ["Rh", "8f", 0.25, 0.25, 0.25], ["Rh", "8i", 0, 0, 0.4136], ["Rh", "16j", 0.25, 0.25, 0.0848], ["B", "8h", 0, 0.3335, 0], ["B", "16m", 0, 0.16, 0.3288]], "relaxed_in": "r²SCAN", "starting_structure": "a measured one from the Crystallography Open Database"}, "values": {"replaces": "B", "site": ["B", "16m", 0, 0.16, 0.3288], "heat_of_solution_from_its_element_eV": -2.79, "chemical_potential_of_the_replaced_atom_for_that_heat_from_its_element_eV": -1.11, "heat_of_solution_at_saturation_eV": 2.71, "change_of_volume_Å3_per_solute_atom": 4.1}, "ground_state": {"method": "r²SCAN", "program": "dft", "energy_above_hull_meV_per_atom": 0, "magnetic_order": "none"}, "notes_on_the_results": {"notes": ["Its heat of solution on B2 is −2.79 eV, counted from O₂ molecules, so dissolving it gives off heat. That is for the growth of the host that favours the solute most, with a chemical potential, counted from the element at 0 K, of −1.11 eV for B, in equilibrium with solid Ca₇Rh₂₀B₁₄ from the Materials Project and solid Ca₅Rh₂ from Alexandria. The heat would be −0.40 eV on B1. At saturation the heat on B2 is 2.71 eV, with chemical potentials, counted from the elements at 0 K, of −4.82 eV for O and −0.42 eV for B, in equilibrium with solid Ca₇Rh₂₀B₁₄ from the Materials Project, solid CaO from the Materials Project and solid Ca₃(BO₃)₂ from the Materials Project. The higher the heat at saturation, the less dissolves there. The other elements' sites weren't calculated, and may be cheaper.", "With the O on B2, relaxing moves the nearest atoms: 5 Rh by 0.05 to 0.15 Å outwards. The O ends 1.77 Å off the site, and as nearest neighbours has 1 B at 1.39 Å. By the cell's stress and the host's bulk modulus, each atom of O would swell the crystal by 4.1 Å³, or 31% of a mean atom's volume. This state has no moments, and no run started with one on the solute.", "On B1 the O would change the volume by +3.5 Å³, and has 6 Rh at 2.24 to 2.28 Å.", "No site between the atoms was calculated. Each cell was relaxed again after the O had been pushed 0.3 Å off its place, so that no symmetry could hold it. That gained no more than 0.02 eV. A lower form may still have been missed. Zero-point motion and the entropy of vibrations are left out."]}, "run_times": {"this_property": ["Choice of a supercell: 2 s on 16 vCPUs (Intel Xeon).", "r²SCAN single point, 7 runs: from 12 s (17 atoms, 648 k-points) to 2.0 min (51 atoms, 6×6×6 k-mesh) on 16 vCPUs, summing to 6.0 min.", "r²SCAN relaxation in a fixed cell, 6 runs (51 atoms, 3×3×3 k-mesh): from 30 s (5 steps) to 90 s (7 steps) on 16 vCPUs (AMD EPYC), summing to 4.8 min.", "Together these used 2.9 vCPU-hours.", "Its runs, timed or not, include those on the perfect crystal, but not any shared ones behind its elements' energies and its competing phases."]}}